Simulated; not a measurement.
{"material": "amorphous SiO₂/largely crystalline HfO₂ with an oxide layer of 50% B and 50% Mg", "family": "dipole layers between amorphous silica and largely crystalline hafnia", "design": {"dopant": "Mg", "codopant": "B", "share": 50}, "added_cations_1e14_per_cm2": {"B": 3.63, "Mg": 3.63}, "method": "Learned potentials made this structure. NEP89 quenched the two films, and PET-MAD relaxed them, and then, with every mass set to 25 u, melted the middle of the stack at 5000 K, held it at 3200 K for 4.5 ps, cooled it to 1400 K in 9 ps and then to 100 K, and relaxed it. r²SCAN at 500 eV (PAW, Γ point, dipole correction) then relaxed it for up to 12 steps, towards 0.12 eV/Å. Atoms tagged 0 stayed where the potentials put them, and those tagged 2 moved as one body. The undoped stacks' and crystalline oxides' values were calculated beforehand in the DFT code, with the same PAW files. A threshold shift is the vacuum step of a blank, which is the same stack with a layer of HfO₂, less this stack's.", "check_against_measurements": "This method missed its check: for six elements, differences between mean shifts were 0.32 V off, where 0.25 was allowed and predicting no change gives 0.44. That supports a large change's direction, and not its size. The other quantities are unchecked.", "limits": "There is no silicon channel, gate metal or fixed charge, and the layer was put at the interface by hand. The potentials have no explicit long-range electrostatics. PET-MAD's energies favour large dipoles more than r²SCAN's do, so it probably exaggerates differences between layers. The slab's free faces can set its gap. The melt's height is fixed by an assumed volume for each oxide, which the added thickness mostly repeats.", "note": "This is one small glass. Its step scatters from glass to glass by 0.6 to 1.2 V, depending on the layer, so only the mean of many is a prediction. A state's shares are as the DFT code divides it among the atoms, and another division would give other shares.", "zero_of_the_shifts": "The blank only adds HfO₂ to HfO₂, which should shift nothing, yet its vacuum step lies 0.26 ± 0.05 V from that of the stack with no layer, for an unknown cause. So the zero of these shifts is unsure by about that much, and those from the blank were mostly more negative than the measured ones. This layer's mean shift is negative from the blank and positive from the stack with no layer, so the calculation doesn't show which way it moves a threshold.", "threshold_shift_of_all_cells_V": {"mean": -0.23, "standard_error": 0.079, "cells": 127, "mean_from_the_stack_with_no_layer": 0.039}, "r2SCAN": {"vacuum_step_hafnia_less_silica_eV": -0.601, "slab_gap_eV": 4.107, "highest_filled_state_shares": {"O": 0.96, "Si": 0.0, "Hf": 0.04, "B": 0.0, "Mg": 0.0}, "lowest_empty_state_shares": {"O": 0.38, "Si": 0.0, "Hf": 0.61, "B": 0.01, "Mg": 0.0}, "threshold_shift_V": -1.026, "largest_force_left_eV_per_angstrom": 0.102, "dopants": {"B": {"effective_coordination_number": 3.22, "oxygen_bond_angstrom": 1.393, "share_of_its_oxygens_on_Si": 0.15, "share_of_its_oxygens_on_Hf": 0.92}, "Mg": {"effective_coordination_number": 3.96, "oxygen_bond_angstrom": 1.977, "share_of_its_oxygens_on_Si": 0.56, "share_of_its_oxygens_on_Hf": 0.69}}, "Si_O_Si_bridges": 41, "oxygens_on_one_Si": 14, "O_O_bonds": 0}, "structure_from_the_learned_potentials": {"cell_angstrom": [10.5, 10.5, 28.0], "elements": "O O O Si O Si Si Si O O O O O O Si O Si Si O O O O O O Si O Si O O Si Si Si O Si O O O Si Si O O O O O O O O Si O O O Si O Si O O O O O O Si O Si O Si O Si O Si O Si O O O O O O O Hf O O O O O O Hf Hf Hf O Hf O Hf O O Hf O O O O O O O O O O Hf O O Hf O O O O Hf O Hf Hf O O O O Hf O Hf O O Hf O O O Hf Hf O O Hf Hf Hf Hf O Hf Hf O O Hf O B O Mg O Mg B O O Mg O Mg O O O B O B", "tags": "101000111111111001111000110001010101111100111011101011100000001001110000112112112122122211111222121211211222112211112222212112211111212222212221111111111111111111", "positions_angstrom": [[4.308, 8.223, 10.959], [4.009, 0.845, 5.625], [6.968, 1.871, 16.74], [4.506, 9.771, 5.74], [3.148, 3.468, 6.092], [2.521, 4.906, 6.688], [3.18, 4.512, 9.586], [8.158, 2.223, 9.412], [0.512, 2.97, 12.462], [8.39, 5.944, 10.285], [7.219, 4.475, 15.577], [4.469, 8.818, 16.226], [2.821, 5.82, 10.486], [9.158, 7.574, 12.379], [1.921, 2.746, 11.671], [4.399, 2.02, 7.985], [7.486, 9.611, 5.931], [5.232, 2.576, 9.271], [2.159, 1.098, 11.752], [8.743, 2.155, 14.214], [7.813, 0.984, 10.401], [7.993, 0.663, 5.79], [10.472, 0.589, 6.174], [8.596, 8.468, 5.517], [6.326, 0.412, 10.761], [5.659, 6.007, 11.247], [9.773, 7.464, 6.072], [3.448, 8.718, 5.028], [9.188, 4.302, 8.202], [1.693, 0.153, 12.977], [3.411, 1.947, 6.687], [5.423, 5.941, 12.849], [0.634, 7.739, 5.183], [9.362, 4.75, 9.759], [2.069, 1.305, 7.345], [0.514, 9.661, 12.384], [1.275, 7.187, 12.061], [8.461, 7.458, 10.838], [1.404, 6.549, 10.518], [6.766, 2.85, 8.857], [2.666, 6.396, 5.98], [0.243, 10.16, 8.57], [9.398, 8.464, 10.026], [4.649, 3.96, 9.831], [0.298, 5.432, 10.14], [9.349, 5.873, 6.0], [5.885, 9.901, 9.595], [0.158, 8.151, 12.822], [1.357, 7.841, 9.557], [8.902, 1.745, 8.068], [5.237, 1.599, 10.571], [9.834, 4.478, 6.713], [7.001, 8.039, 10.929], [8.496, 5.195, 16.114], [8.966, 3.302, 10.365], [1.863, 9.152, 6.868], [10.144, 7.732, 7.649], [6.03, 9.548, 5.158], [9.42, 3.087, 5.908], [0.948, 4.583, 6.862], [9.185, 1.55, 6.468], [3.348, 5.159, 8.046], [5.541, 7.414, 10.402], [7.209, 9.273, 7.494], [2.166, 7.961, 5.754], [3.842, 6.306, 13.244], [0.06, 8.597, 8.927], [6.212, 7.016, 13.798], [1.078, 0.036, 7.23], [4.611, 9.432, 7.337], [5.838, 8.989, 8.292], [5.655, 7.423, 8.68], [1.207, 3.959, 17.267], [5.514, 4.433, 13.392], [1.684, 4.298, 22.919], [3.031, 3.473, 12.559], [1.345, 9.182, 16.74], [4.123, 0.789, 22.969], [8.2, 0.845, 15.648], [6.027, 6.404, 17.267], [1.72, 2.551, 20.963], [8.578, 2.475, 18.705], [1.683, 0.798, 22.916], [6.936, 7.792, 22.92], [9.912, 4.431, 15.636], [5.561, 4.292, 21.446], [0.313, 4.294, 21.444], [8.229, 6.041, 22.544], [0.229, 4.255, 19.421], [3.503, 4.445, 14.199], [8.688, 6.765, 15.532], [10.286, 7.831, 16.346], [6.347, 10.322, 12.254], [4.126, 4.291, 22.97], [5.561, 0.79, 21.447], [9.374, 0.794, 22.972], [4.64, 2.877, 17.588], [1.722, 9.542, 20.962], [8.483, 7.932, 18.091], [9.377, 4.293, 22.97], [6.928, 9.6, 17.177], [0.683, 7.692, 19.052], [9.692, 2.546, 21.154], [10.058, 1.76, 16.384], [9.151, 9.581, 16.59], [8.227, 9.541, 22.545], [9.697, 9.546, 21.156], [4.444, 2.541, 21.156], [5.266, 9.468, 18.344], [6.096, 4.44, 19.106], [6.971, 6.043, 20.961], [9.695, 6.043, 21.15], [0.879, 6.151, 16.634], [1.331, 5.7, 18.688], [5.777, 7.849, 19.334], [0.092, 2.679, 14.429], [8.226, 2.543, 22.547], [4.446, 9.54, 21.154], [6.972, 9.537, 20.963], [6.936, 4.295, 22.917], [1.685, 7.792, 22.913], [6.642, 2.439, 18.63], [1.722, 6.04, 20.958], [2.94, 9.904, 15.731], [0.221, 8.04, 14.412], [4.446, 6.04, 21.154], [0.31, 0.796, 21.446], [5.722, 0.728, 19.236], [0.527, 0.786, 19.15], [8.591, 5.321, 17.74], [1.465, 9.551, 18.84], [10.422, 2.516, 18.235], [9.377, 7.791, 22.966], [7.766, 9.751, 14.145], [0.313, 7.792, 21.442], [5.564, 7.79, 21.447], [2.977, 6.04, 22.542], [2.976, 2.542, 22.545], [4.126, 7.79, 22.97], [7.239, 6.338, 18.82], [2.977, 9.539, 22.544], [6.969, 2.541, 20.964], [6.933, 0.791, 22.917], [4.643, 4.936, 17.559], [3.561, 1.096, 16.415], [0.832, 4.717, 16.115], [3.306, 9.711, 18.444], [5.242, 7.108, 15.574], [3.969, 5.626, 15.839], [7.926, 7.81, 14.003], [4.223, 2.278, 16.411], [1.57, 4.298, 14.931], [6.434, 1.106, 14.287], [6.416, 3.074, 14.543], [2.127, 3.326, 10.109], [3.254, 7.98, 12.466], [3.24, 5.579, 18.68], [4.442, 2.95, 15.247], [1.287, 0.956, 14.329], [6.823, 0.073, 13.52], [2.819, 9.584, 13.627], [8.132, 9.033, 17.377]]}, "structure_after_r2SCAN": {"cell_angstrom": [10.5, 10.5, 28.0], "elements": "O O O Si O Si Si Si O O O O O O Si O Si Si O O O O O O Si O Si O O Si Si Si O Si O O O Si Si O O O O O O O O Si O O O Si O Si O O O O O O Si O Si O Si O Si O Si O Si O O O O O O O Hf O O O O O O Hf Hf Hf O Hf O Hf O O Hf O O O O O O O O O O Hf O O Hf O O O O Hf O Hf Hf O O O O Hf O Hf O O Hf O O O Hf Hf O O Hf Hf Hf Hf O Hf Hf O O Hf O B O Mg O Mg B O O Mg O Mg O O O B O B", "tags": "101000111111111001111000110001010101111100111011101011100000001001110000112112112122122211111222121211211222112211112222212112211111212222212221111111111111111111", "positions_angstrom": [[4.265, 8.172, 10.884], [4.009, 0.845, 5.625], [6.904, 1.883, 16.543], [4.506, 9.771, 5.74], [3.148, 3.468, 6.092], [2.521, 4.906, 6.688], [3.163, 4.492, 9.562], [8.127, 2.209, 9.404], [0.467, 2.898, 12.284], [8.335, 5.973, 10.185], [7.151, 4.453, 15.475], [4.427, 8.839, 16.025], [2.765, 5.782, 10.462], [9.136, 7.509, 12.3], [1.892, 2.655, 11.541], [4.399, 2.02, 7.985], [7.486, 9.611, 5.931], [5.219, 2.584, 9.264], [2.097, 1.005, 11.572], [8.606, 2.134, 14.046], [7.773, 0.973, 10.392], [7.993, 0.663, 5.79], [10.472, 0.589, 6.174], [8.596, 8.468, 5.517], [6.278, 0.413, 10.735], [5.676, 5.951, 11.137], [9.773, 7.464, 6.072], [3.448, 8.718, 5.028], [9.188, 4.302, 8.202], [1.614, 0.077, 12.801], [3.411, 1.947, 6.687], [5.42, 5.851, 12.728], [0.634, 7.739, 5.183], [9.302, 4.746, 9.754], [2.069, 1.305, 7.345], [0.444, 9.569, 12.233], [1.249, 7.104, 12.075], [8.413, 7.47, 10.782], [1.345, 6.497, 10.527], [6.748, 2.837, 8.825], [2.666, 6.396, 5.98], [0.243, 10.16, 8.57], [9.297, 8.51, 9.96], [4.635, 3.965, 9.822], [0.239, 5.38, 10.186], [9.349, 5.873, 6.0], [5.842, 9.914, 9.571], [0.117, 8.088, 12.794], [1.277, 7.812, 9.598], [8.902, 1.745, 8.068], [5.209, 1.616, 10.561], [9.834, 4.478, 6.713], [6.955, 8.038, 10.934], [8.464, 5.171, 15.936], [8.881, 3.313, 10.367], [1.863, 9.152, 6.868], [10.144, 7.732, 7.649], [6.03, 9.548, 5.158], [9.42, 3.087, 5.908], [0.948, 4.583, 6.862], [9.185, 1.55, 6.468], [3.348, 5.159, 8.046], [5.526, 7.39, 10.37], [7.209, 9.273, 7.494], [2.166, 7.961, 5.754], [3.822, 6.206, 13.045], [0.021, 8.605, 8.935], [6.18, 6.944, 13.675], [1.078, 0.036, 7.23], [4.611, 9.432, 7.337], [5.838, 8.989, 8.292], [5.655, 7.423, 8.68], [1.152, 3.848, 16.977], [5.492, 4.342, 13.269], [1.666, 4.192, 22.657], [3.02, 3.322, 12.458], [1.308, 9.134, 16.54], [4.105, 0.682, 22.707], [8.137, 0.789, 15.52], [5.979, 6.326, 17.013], [1.702, 2.445, 20.701], [8.57, 2.374, 18.456], [1.665, 0.691, 22.654], [6.918, 7.686, 22.658], [9.838, 4.383, 15.395], [5.543, 4.186, 21.184], [0.295, 4.188, 21.182], [8.211, 5.935, 22.282], [0.246, 4.157, 19.161], [3.435, 4.424, 14.041], [8.663, 6.733, 15.382], [10.238, 7.744, 16.359], [6.231, 10.269, 12.192], [4.108, 4.184, 22.708], [5.543, 0.684, 21.185], [9.356, 0.687, 22.71], [4.55, 2.654, 17.612], [1.704, 9.436, 20.7], [8.418, 7.896, 17.895], [9.359, 4.186, 22.708], [6.896, 9.589, 16.956], [0.682, 7.582, 18.665], [9.674, 2.439, 20.892], [10.003, 1.686, 16.152], [9.134, 9.557, 16.447], [8.209, 9.434, 22.283], [9.679, 9.44, 20.894], [4.426, 2.434, 20.894], [5.228, 9.401, 18.108], [6.111, 4.362, 18.807], [6.953, 5.937, 20.699], [9.677, 5.937, 20.888], [0.861, 6.053, 16.377], [1.4, 5.55, 18.395], [5.715, 7.767, 19.076], [-0.018, 2.618, 14.238], [8.208, 2.436, 22.285], [4.428, 9.433, 20.892], [6.954, 9.431, 20.701], [6.918, 4.188, 22.655], [1.667, 7.685, 22.651], [6.623, 2.351, 18.461], [1.704, 5.933, 20.696], [2.865, 9.89, 15.535], [0.154, 8.039, 14.368], [4.428, 5.934, 20.892], [0.292, 0.69, 21.184], [5.742, 0.605, 19.022], [0.488, 0.678, 18.905], [8.63, 5.319, 17.552], [1.47, 9.49, 18.604], [10.408, 2.43, 18.014], [9.359, 7.684, 22.704], [7.689, 9.71, 14.034], [0.295, 7.686, 21.18], [5.546, 7.684, 21.185], [2.959, 5.934, 22.28], [2.958, 2.436, 22.283], [4.108, 7.684, 22.708], [7.164, 6.25, 18.576], [2.959, 9.433, 22.282], [6.951, 2.435, 20.702], [6.915, 0.685, 22.655], [4.693, 4.732, 17.128], [3.459, 1.14, 16.056], [0.766, 4.656, 15.853], [3.283, 9.814, 18.175], [5.166, 7.128, 15.405], [3.847, 5.711, 15.607], [7.887, 7.776, 13.895], [4.158, 2.244, 16.369], [1.495, 4.234, 14.666], [6.302, 1.039, 14.214], [6.472, 3.011, 14.412], [2.113, 3.286, 10.002], [3.218, 7.913, 12.38], [3.295, 5.303, 18.331], [4.451, 3.196, 15.395], [1.18, 0.884, 14.132], [6.712, 0.017, 13.447], [2.758, 9.531, 13.459], [8.094, 9.009, 17.187]]}, "run_times": ["melt and quench of 2 cells with the learned potential PET-MAD, 64 runs (162 atoms): 2,674 to 4,575 s each on 4 vCPUs (AMD EPYC, Intel Xeon).", "r²SCAN relaxation, 128 runs (162 atoms): 99 to 1,332 s each on 16 vCPUs (AMD EPYC, Intel Xeon).", "HSE06 single point, 4 runs (162 atoms): 365 to 832 s each on 16 vCPUs (AMD EPYC, Intel Xeon)."]}